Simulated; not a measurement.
{"series": "Reduction of M(III) with 6 × ammonia, at a net charge of +3, to M(II), with no proton", "what_changes": "the element M", "about": "These values are gathered from the members' own records, and the series may have further members that aren't given here. A pair of members is compared in the methods that have both. The methods disagree on it if two put it in opposite orders, each by more than any stated margin, and it's otherwise too close to tell if one is within that margin. Signs are counted likewise. A percentage is null where the mean size is within the margin. Agreement between methods doesn't show that they're right.", "quantities": [{"quantity": "standard potential against the hydrogen electrode, in V, with 12 outer waters", "methods_and_checks": ["Single points in def2-TZVPD and SMD water, with any CCSD(T) in a local approximation (DLPNO) and near its basis limit, on B3LYP-D4's structures and vibrations of the lowest forms that a learned potential proposed, at 25 °C. Any CCSD(T) has ωB97M-V's outer waters. All methods share their arrangements, which scatter by about 6 kJ/mol a solute, so small differences between members may be chance. Against 76 potentials that were measured, or follow from measured constants, ωB97M-V's values with 12 outer waters were 0.20 V off on average (34% of their mean size), with a mean error of +0.12. The other methods' average misses were: PBE0-D3(BJ) 0.19, r²SCAN-D4 0.31, CCSD(T) 0.08 (on 12). Between like-charged cases that differ only in the ion or the ligand, the 104 changes were off by 35% of their measured mean size, and 96% of the 83 of 0.2 V or more had the right sign. Within one oxidation state, the 46 changes were off by 14% of their measured mean size, and 100% of the 35 of 0.2 V or more had the right sign. The check of ωB97M-V, whose marks were 0.3 V, 50% and 85%, was passed."], "members": [{"member": "Mn", "note": "[Mn(NH₃)₆]³⁺ + e⁻ ⇌ [Mn(NH₃)₆]²⁺.", "ωB97M-V": 0.99, "PBE0-D3(BJ)": 0.88, "r²SCAN-D4": 0.45}, {"member": "Fe", "note": "[Fe(NH₃)₆]³⁺ + e⁻ ⇌ [Fe(NH₃)₆]²⁺.", "ωB97M-V": 0.81, "PBE0-D3(BJ)": 0.95, "r²SCAN-D4": 0.24}, {"member": "Co", "note": "[Co(NH₃)₆]³⁺ + e⁻ ⇌ [Co(NH₃)₆]²⁺. Its record lists a doubt.", "ωB97M-V": 0.2, "PBE0-D3(BJ)": 0.34, "r²SCAN-D4": -0.47}, {"member": "Ni", "note": "[Ni(NH₃)₆]³⁺ + e⁻ ⇌ [Ni(NH₃)₆]²⁺.", "ωB97M-V": 1.55, "PBE0-D3(BJ)": 1.44, "r²SCAN-D4": 0.88}, {"member": "Ru", "note": "[Ru(NH₃)₆]³⁺ + e⁻ ⇌ [Ru(NH₃)₆]²⁺.", "ωB97M-V": 0.16, "PBE0-D3(BJ)": 0.13, "r²SCAN-D4": -0.04}], "agreement": {"margin": 0.05, "all methods": {"on_each_member's_sign": {"agree": 3, "disagree": 1, "too_close_to_tell": 1}, "on_each_pair's_order": {"agree": 8, "disagree": 2}}, "PBE0-D3(BJ) against ωB97M-V": {"on_each_member's_sign": {"agree": 5, "disagree": 0}, "on_each_pair's_order": {"agree": 8, "disagree": 1, "too_close_to_tell": 1}, "mean_difference": 0.006, "mean_absolute_difference_as_percent_of_the_mean_size": 14.3, "mean_absolute_difference_in_changes_between_members_as_percent_of_their_mean_size": 21.0}, "r²SCAN-D4 against ωB97M-V": {"on_each_member's_sign": {"agree": 3, "disagree": 1, "too_close_to_tell": 1}, "on_each_pair's_order": {"agree": 9, "disagree": 0, "too_close_to_tell": 1}, "mean_difference": -0.53, "mean_absolute_difference_as_percent_of_the_mean_size": 71.4, "mean_absolute_difference_in_changes_between_members_as_percent_of_their_mean_size": 30.0}}}, {"quantity": "standard potential against the hydrogen electrode, in V, with no outer waters", "methods_and_checks": ["Single points in def2-TZVPD and SMD water, with any CCSD(T) in a local approximation (DLPNO) and near its basis limit, on B3LYP-D4's structures and vibrations of the lowest forms that a learned potential proposed, at 25 °C. Each species' form was chosen by ωB97M-V, allowing for outer waters, and so needn't be its lowest without them, or in another method. Against 76 potentials that were measured, or follow from measured constants, ωB97M-V's values with no outer waters were 0.47 V off on average (83% of their mean size), with a mean error of +0.43. The other methods' average misses were: PBE0-D3(BJ) 0.36, r²SCAN-D4 0.27, LC-ωPBE-D3(BJ) 0.44, CCSD(T) 0.29 (on 12). Between like-charged cases that differ only in the ion or the ligand, the 104 changes were off by 29% of their measured mean size, and 99% of the 83 of 0.2 V or more had the right sign. Within one oxidation state, the 46 changes were off by 18% of their measured mean size, and 100% of the 35 of 0.2 V or more had the right sign. The check of ωB97M-V, whose marks were 0.3 V, 50% and 85%, was missed."], "members": [{"member": "Mn", "note": "[Mn(NH₃)₆]³⁺ + e⁻ ⇌ [Mn(NH₃)₆]²⁺.", "ωB97M-V": 1.22, "PBE0-D3(BJ)": 0.9, "r²SCAN-D4": 0.5, "LC-ωPBE-D3(BJ)": 0.91}, {"member": "Fe", "note": "[Fe(NH₃)₆]³⁺ + e⁻ ⇌ [Fe(NH₃)₆]²⁺.", "ωB97M-V": 0.97, "PBE0-D3(BJ)": 0.92, "r²SCAN-D4": 0.18, "LC-ωPBE-D3(BJ)": 0.69}, {"member": "Co", "note": "[Co(NH₃)₆]³⁺ + e⁻ ⇌ [Co(NH₃)₆]²⁺. Its record lists a doubt.", "ωB97M-V": 0.59, "PBE0-D3(BJ)": 0.5, "r²SCAN-D4": -0.29, "LC-ωPBE-D3(BJ)": 0.22}, {"member": "Ni", "note": "[Ni(NH₃)₆]³⁺ + e⁻ ⇌ [Ni(NH₃)₆]²⁺.", "ωB97M-V": 1.91, "PBE0-D3(BJ)": 1.6, "r²SCAN-D4": 1.08, "LC-ωPBE-D3(BJ)": 1.51}, {"member": "Ru", "note": "[Ru(NH₃)₆]³⁺ + e⁻ ⇌ [Ru(NH₃)₆]²⁺.", "ωB97M-V": 0.4, "PBE0-D3(BJ)": 0.07, "r²SCAN-D4": -0.09, "LC-ωPBE-D3(BJ)": 0.02}], "agreement": {"margin": 0.05, "all methods": {"on_each_member's_sign": {"agree": 3, "disagree": 2}, "on_each_pair's_order": {"agree": 8, "disagree": 1, "too_close_to_tell": 1}}, "PBE0-D3(BJ) against ωB97M-V": {"on_each_member's_sign": {"agree": 5, "disagree": 0}, "on_each_pair's_order": {"agree": 9, "disagree": 0, "too_close_to_tell": 1}, "mean_difference": -0.22, "mean_absolute_difference_as_percent_of_the_mean_size": 21.6, "mean_absolute_difference_in_changes_between_members_as_percent_of_their_mean_size": 21.6}, "r²SCAN-D4 against ωB97M-V": {"on_each_member's_sign": {"agree": 3, "disagree": 2}, "on_each_pair's_order": {"agree": 9, "disagree": 1}, "mean_difference": -0.742, "mean_absolute_difference_as_percent_of_the_mean_size": 72.9, "mean_absolute_difference_in_changes_between_members_as_percent_of_their_mean_size": 24.4}, "LC-ωPBE-D3(BJ) against ωB97M-V": {"on_each_member's_sign": {"agree": 4, "disagree": 0, "too_close_to_tell": 1}, "on_each_pair's_order": {"agree": 10, "disagree": 0}, "mean_difference": -0.348, "mean_absolute_difference_as_percent_of_the_mean_size": 34.2, "mean_absolute_difference_in_changes_between_members_as_percent_of_their_mean_size": 8.5}}}]}